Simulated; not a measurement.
{"formula": "DyZnPO", "space_group": "R-3m", "property": "lattice thermal conductivity", "of": {"temperature_K": 300}, "method": {"name": "the phonons' Boltzmann equation with three-phonon, four-phonon and isotope scattering, and wave-like tunnelling between branches, on forces from r²SCAN", "program": "Our DFT code, phono3py 4.13 and FourPhonon 1.3, with our own scripts for the force constants", "known_error": "In our test of r²SCAN near 300 K on 44 crystals that are bonded in three dimensions, it lay typically 13% above single crystals' measured values and 50% above polycrystals', and one in ten was off by a factor of 2."}, "notes": ["The crystal is taken as perfectly ordered, and any mixing of its elements on one kind of site, as in a solid solution, would usually lower the conductivity, and greatly if their masses differ widely.", "The conductivity is a mean over directions, for the perfect lattice as it is at 0 K, whether or not that survives to this temperature.", "The force constants were fitted to the forces in 108 randomly displaced supercells, with Born charges found by perturbation theory in our DFT code with r²SCAN.", "The strongest bonds set the cubic forces' share, which says little of a loosely held atom.", "The carriers' medians are weighted by the heat that each mode carries, and that of the free path needn't be the product of the other two. These medians follow whichever modes still carry the heat, so more scattering can raise them.", "Branches are counted from the lowest at each wavevector.", "The phonons' mesh has 1,521 wavevectors, and a listed mode's share of the heat is that of all its equivalent wavevectors together. The modes nearest Γ also stand for the longer waves that the mesh misses, so their shares, and those of the lowest frequencies, depend on the mesh.", "Tunnelling between branches is in the conductivity, and is left out of the shares of the heat and of the medians.", "The 4f levels of Dy, which scatter phonons and hold heat in a real crystal, are left out.", "Wavevectors q are in the reciprocal axes of the conventional cell.", "Our tests of these vibrations against measurement had no crystal with a partly filled 4f shell in the core.", "The remaining notes are on the crystal's structure and ground state.", "Dy is calculated as trivalent, with its 4f electrons held in the core, so their moment and levels are left out. Its PAW file is pslibrary's, regenerated with an added f projector that was set by agreement with VASP.", "The gap in r²SCAN is typically 20 to 30% too narrow, by our tests."], "caution": "The crystal's structure or ground state is in some doubt; see the notes after the results.", "values": {"conductivity_W_per_m_K": 7.8, "conductivity_by_axis_W_per_m_K": {"a": 9.2, "b": 9.2, "c": 5.1}, "isotopically_pure_conductivity_W_per_m_K": 8.0, "conductivity_in_100_nm_grains_W_per_m_K": 4.6, "conductivity_by_axis_within_one_100_nm_grain_W_per_m_K": {"a": 5.6, "b": 5.6, "c": 2.5}, "frequency_below_which_heat_is_carried_in_100_nm_grains_cm-1": {"50%": 79, "90%": 141}, "percent_of_heat_by_the_lowest_three_branches_in_100_nm_grains": 64, "lattice_thermal_diffusivity_mm2_per_s": 3.5, "isochoric_heat_capacity_MJ_per_m3_K": 2.22, "heat_carriers": {"median_free_path_nm": 55, "median_speed_km_per_s": 2.5, "median_lifetime_ps": 21, "percent_of_heat_capacity_that_carries_half_the_heat": 0.9}, "frequency_below_which_heat_is_carried_cm-1": {"50%": 53, "90%": 121}, "percent_of_heat_by_frequency_cm-1": {"0 to 20": 4, "20 to 40": 23, "40 to 60": 27, "60 to 80": 14, "80 to 100": 13, "100 to 120": 8, "120 to 140": 4, "140 to 160": 2, "over 160": 4}, "percent_of_heat_by_branch": {"1": 27, "2": 26, "3": 24, "4": 4, "5": 4, "6": 2, "7 to 24": 13}, "modes_that_carry_the_most_heat": [{"branch": 3, "at": "q = (1/13, 0, 0)", "equivalent_wavevectors": 6, "frequency_cm-1": 40, "speed_km_per_s": 5.1, "lifetime_ps": 46, "percent_of_heat": 4.2}, {"branch": 3, "at": "q = (0, 1/13, 1/3)", "equivalent_wavevectors": 6, "frequency_cm-1": 44, "speed_km_per_s": 5.0, "lifetime_ps": 53, "percent_of_heat": 3.9}, {"branch": 2, "at": "q = (1/13, 0, 0)", "equivalent_wavevectors": 6, "frequency_cm-1": 22, "speed_km_per_s": 2.8, "lifetime_ps": 140, "percent_of_heat": 3.8}, {"branch": 1, "at": "q = (1/13, 0, 1/3)", "equivalent_wavevectors": 6, "frequency_cm-1": 25, "speed_km_per_s": 2.8, "lifetime_ps": 160, "percent_of_heat": 3.5}, {"branch": 3, "at": "q = (0, 0, 1/3)", "equivalent_wavevectors": 2, "frequency_cm-1": 20, "speed_km_per_s": 5.3, "lifetime_ps": 180, "percent_of_heat": 2.4}, {"branch": 3, "at": "q = (1/13, 0, 1/3)", "equivalent_wavevectors": 6, "frequency_cm-1": 43, "speed_km_per_s": 4.8, "lifetime_ps": 33, "percent_of_heat": 2.2}, {"branch": 1, "at": "q = (1/13, 0, 0)", "equivalent_wavevectors": 6, "frequency_cm-1": 22, "speed_km_per_s": 2.9, "lifetime_ps": 73, "percent_of_heat": 2.1}, {"branch": 2, "at": "q = (1/13, 0, 1/3)", "equivalent_wavevectors": 6, "frequency_cm-1": 26, "speed_km_per_s": 3.0, "lifetime_ps": 77, "percent_of_heat": 2.0}], "heat_capacity_weighted_anharmonic_linewidth_percent_of_frequency": 1.7, "cubic_forces_at_classical_thermal_displacements_percent_of_harmonic": 18, "four_phonon_percent_of_heat_carrying_phonons_scattering": 7, "tunnelling_percent_of_conductivity": 2}, "structure": {"cell": {"a": 3.869, "c": 30.236}, "sites": [["Dy", "6c", 0, 0, 0.1203], ["Zn", "6c", 0, 0, 0.3037], ["P", "6c", 0, 0, 0.3879], ["O", "6c", 0, 0, 0.1945]], "relaxed_in": "r²SCAN", "starting_structure": "a calculated one from the Materials Project"}, "ground_state": {"method": "r²SCAN", "program": "our DFT code", "energy_above_hull_meV_per_atom": 0, "magnetic_order_without_4f_moments": "none"}, "notes_on_the_results": {"notes": ["The conductivity would be 8% higher without four-phonon scattering, and unchanged in the relaxation-time approximation.", "Our own correction for the longest sound waves, which phono3py's mesh samples poorly, gives 11% of the conductivity.", "The grains' walls are taken to scatter every phonon. The conductivity in grains includes 0.16 W/(m K) of tunnelling, which was calculated again with the walls' scattering added to the modes' widths. The values by axis within one grain include tunnelling.", "By the fitted force constants, the lowest optical mode at Γ is 81 cm⁻¹, moving the atoms mostly perpendicular to c, with 41% of its kinetic energy on Zn, 41% on Dy and 17% on P; and the lowest mode of the waves that double the cell, at q = (0, 0, 3/2), is 36 cm⁻¹, moving the atoms mostly perpendicular to c, with 78% of its kinetic energy on Dy and 10% on Zn. Under 40 cm⁻¹ the fit can be off by tens of cm⁻¹, and can hide a weak instability. A mode can be low because its atoms are heavy, so these shares needn't show which atom is held most loosely.", "A separate calculation of its harmonic spectrum, by frozen waves, found no imaginary mode at its own wavevectors.", "The remaining notes are on the crystal's structure and ground state.", "Learned potentials relaxed some other structures of this formula and put them higher, and DFT didn't calculate them, so one may still be lower."]}, "run_times": {"this_property": ["Drawing of randomly displaced supercells: 1 s on 4 vCPUs (Intel Xeon).", "Our DFT code, r²SCAN single point, 58 runs: from 14 s (24 atoms, 18 k-points) to 42 s (40 atoms, 10 k-points) on 4 vCPUs (AMD EPYC), summing to 23 min.", "Our DFT code, r²SCAN single point, 54 runs: from 6 s (40 atoms, 12 k-points) to 31 s (40 atoms, 36 k-points) on 16 vCPUs (AMD EPYC), summing to 9.7 min.", "Our DFT code, r²SCAN DFPT permittivity and Born charges with their ground state (8 atoms, 121 k-points, 864-point k-mesh for the field's response in a reduced basis, 2,560-point k-mesh for the sum of the electric susceptibility): 4.5 min on 16 vCPUs (AMD EPYC).", "phono3py and FourPhonon, phonon Boltzmann transport with three-phonon scattering and randomly sampled four-phonon processes, after a fit of force constants to given forces (8 atoms, 1,521 three-phonon q-points): 2.7 min on 16 vCPUs (Intel Xeon).", "Together these used 6.0 vCPU-hours."]}}